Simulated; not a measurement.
{"material": "amorphous Zn₆₅In₂₅Ga₁₀ oxide", "nominal_atomic_percent": {"Ga": 4.6, "In": 11.49, "O": 54.02, "Zn": 29.89}, "how_its_cells_were_made": "The learned potential PET-MAD-S 1.6 cooled 6 melts of about 100 atoms (starting temperature 2800 to 3200 K) at 63 to 570 K/ps, with its pressure corrected to DFT's, to 45% of their starting temperature, and then to 300 K in a few ps. VASP, in r²SCAN+rVV10 without spin, then relaxed each glass's atoms and volume at 0 K. Springs kept the hot anions from pairing. So fast a quench leaves more disorder than a real glass has, and the composition may really crystallise or unmix.", "cell": "Number 6 of 6. One cell's values scatter about the glass's.", "atoms_in_the_cell": {"Ga": 4, "In": 12, "O": 54, "Zn": 30}, "structure": {"method": "A learned potential's quench, last relaxed in r²SCAN+rVV10 by our DFT code.", "cubic_cell_side_angstrom": 10.9, "positions_angstrom": {"Ga": [[9.37, 7.75, 7.94], [3.76, 8.61, 9.4], [7.46, 1.93, 1.6], [3.61, 10.43, 3.95]], "In": [[6.2, 1.42, 7.16], [2.34, 4.88, 2.53], [7.59, 6.78, 5.31], [1.43, 0.71, 1.59], [4.51, 7.28, 3.77], [2.61, 8.22, 1.53], [10.84, 5.62, 5.25], [6.49, 3.93, 10.43], [7.75, 3.56, 4.38], [8.03, 4.57, 7.72], [0.5, 9.78, 9.87], [6.6, 9.49, 2.65]], "O": [[0.53, 3.89, 1.67], [3.61, 8.83, 4.9], [6.93, 4.8, 5.94], [2.28, 8.78, 10.52], [6.38, 8.07, 4.19], [9.8, 3.84, 4.97], [4.51, 5.24, 3.86], [0.63, 1.42, 3.36], [1.35, 6.76, 6.18], [8.69, 10.0, 3.59], [10.24, 0.7, 6.15], [9.22, 6.19, 6.91], [5.9, 10.32, 6.8], [7.68, 5.49, 3.5], [6.53, 3.2, 8.36], [7.95, 8.26, 1.49], [2.57, 1.29, 0.03], [4.29, 3.95, 10.3], [2.69, 0.79, 5.0], [4.52, 6.97, 9.75], [0.1, 8.28, 8.52], [6.22, 7.5, 6.89], [7.58, 0.6, 8.73], [10.29, 0.54, 9.06], [4.29, 5.14, 7.35], [3.28, 8.17, 7.65], [1.9, 10.5, 8.35], [1.68, 5.33, 8.88], [4.2, 1.67, 8.1], [9.47, 6.14, 0.7], [7.82, 1.92, 5.79], [8.13, 8.3, 9.2], [8.77, 2.11, 3.01], [9.7, 3.34, 8.2], [5.93, 1.98, 0.33], [2.39, 10.04, 2.61], [7.48, 0.07, 1.19], [5.24, 0.11, 3.38], [1.39, 2.65, 7.01], [3.14, 6.07, 1.04], [4.84, 2.56, 5.54], [6.37, 2.99, 2.82], [7.22, 5.64, 9.3], [8.46, 2.98, 0.21], [6.44, 5.52, 0.91], [3.34, 2.81, 2.54], [2.27, 7.04, 3.21], [0.63, 9.32, 5.43], [4.76, 8.28, 1.9], [10.87, 10.24, 0.91], [1.5, 4.32, 4.34], [8.79, 9.05, 6.68], [9.65, 7.09, 4.26], [4.85, 10.06, 9.75]], "Zn": [[4.97, 4.51, 5.64], [6.97, 9.15, 7.88], [5.65, 6.34, 8.29], [9.85, 4.34, 0.72], [8.8, 6.71, 2.43], [1.45, 8.83, 7.21], [4.45, 3.54, 8.42], [6.0, 4.93, 2.63], [8.01, 7.01, 10.68], [10.5, 3.09, 3.16], [4.0, 2.45, 0.68], [9.14, 9.85, 1.56], [0.75, 0.21, 4.86], [9.85, 2.54, 6.38], [9.1, 10.74, 7.6], [8.61, 0.73, 4.5], [4.77, 8.84, 6.46], [5.09, 6.79, 0.68], [2.14, 2.53, 4.13], [0.68, 3.94, 8.27], [8.92, 1.87, 9.53], [3.18, 1.96, 6.5], [9.66, 8.94, 4.9], [1.73, 8.0, 4.69], [0.78, 1.02, 7.76], [3.4, 0.47, 9.38], [2.66, 6.21, 7.44], [3.01, 5.41, 10.18], [6.4, 0.2, 10.34], [4.9, 2.06, 3.63]]}}, "density": {"method": "The volume that VASP's r²SCAN+rVV10 gave after the learned potential's quench.", "known_error": "It was 4% from the measured density (root mean square) in 45 oxide glasses and dense films.", "g_per_cm3": 5.75}, "thermal_conductivity": {"method": "Calculated by the harmonic theory of Allen and Feldman, in r²SCAN+rVV10 without spin, by our plane-wave PAW DFT code. That relaxed the cell's atoms again at its volume, to 0.003 eV/Å, and found its force constants by perturbation theory, at 500 eV and Γ. They were interpolated to 4×4×4 wavevectors, with the long-ranged forces of the Born charges. A mode's diffusivity sums its couplings to the others by the heat flux, and we gave that sum's delta function a Gaussian's standard deviation of 0.91 meV, which is four spacings of the lower half of the modes. The modes have Bose–Einstein statistics, and the structure is frozen at every temperature. Anharmonicity, the long free paths of sound waves, any electrons' heat and a film's interfaces are left out.", "known_error": "It usually reads low, and it failed its check on films. For about 55 bulk oxide glasses at room temperature, it gave a median 0.8 of the measured value, and 0.65 to 1.1 for eight in ten. About a quarter of those were measured as diffusivities, which we multiplied by our own heat capacities. For 19 oxide and nitride films the median was 0.8 too, but that range was 0.5 to 1.6, and it predicted the changes between one laboratory's films no better than assuming none. In–Zn and In–Ga–Zn oxides read 0.45 to 0.75, and no oxide of Hf or Zr could be checked. Other temperatures are nearly unchecked, and the cold values can be much lower still, as Si₃N₄'s was at 100 K.", "at_300_k_w_per_m_k": 0.719, "along_x_y_and_z_at_300_k_w_per_m_k": [0.697, 0.751, 0.71], "by_temperature_w_per_m_k": {"100 K": 0.434, "150 K": 0.551, "200 K": 0.629, "250 K": 0.683, "300 K": 0.719, "400 K": 0.763, "500 K": 0.787, "600 K": 0.8}}, "dielectric_response": {"method": "Perturbation theory in r²SCAN+rVV10 by our DFT code, on a shifted 2×2×2 mesh, with the ions' part from the harmonic modes at Γ. One soft mode can dominate that part in a cell.", "known_error": "These weren't themselves checked against measurements. In 356 oxide cells both constants were a median 2% above those of a method in VASP, whose static constant erred by about 25% against measured oxides. That one was 1.6 to 1.8 times too high for five of nine films with much La or Zr, and only 0.4 to 0.6 of the four highest measured constants, those of Nb₂O₅, SrTa₂O₆, LaLuO₃ and a bismuth borate.", "electronic_dielectric_constant": 4.27, "static_dielectric_constant": 12.7, "mean_born_charges_e": {"Ga": 2.83, "In": 3.15, "O": -2.06, "Zn": 2.06}}, "notes_on_the_results": {"remarks": ["1 of the 6 melts showed Bragg peaks at first, and ended amorphous only when cooled again, faster."]}, "run_times": ["r²SCAN+rVV10 relaxation, perturbation theory with a field and Allen–Feldman sums in our DFT code (100 atoms): 656 s on 16 vCPUs (AMD EPYC)."]}